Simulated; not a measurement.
{"formula": "MnPd4Sn", "space_group": "C2/m", "property": "plasma frequency and Fermi velocity", "method": {"name": "r²SCAN", "program": "The DFT code and BoltzTraP2 26.3.1", "known_error": "In our tests on 28 metals, its plasma frequencies missed the measured ones by 13% in the median and were mostly too high, most of all in the magnets Fe and FeSn, at 1.7 and 2.6 times the measured."}, "notes": ["BoltzTraP2 interpolated the bands from 4370 irreducible k-points. The sums over the Fermi surface are at 300 K, without spin–orbit coupling, averaged over magnetic domains. The plasma frequency is Drude's, unscreened. All electrons are taken to have one mean free path λ, which isn't calculated. Correlations that make electrons heavier are left out.", "These are the figures of the magnetic order that is given, and can change much with that order.", "The remaining notes are on the crystal's structure and ground state.", "r²SCAN can give a metal moments that are too large, or that the real one lacks, and can choose the wrong order."], "caution": "The crystal's structure or ground state is in some doubt; see the notes after the results.", "values": {"plasma_frequency_eV": 4.67, "rms_fermi_velocity_1e5_m_per_s": 6.33, "resistivity_times_mean_free_path_1e-16_ohm_m2": 14.9, "lowest_plasma_frequency_eV": 4.01, "highest_plasma_frequency_eV": 5.12, "resistivity_times_mean_free_path_along_best_axis_1e-16_ohm_m2": 12.7, "resistivity_times_mean_free_path_along_worst_axis_1e-16_ohm_m2": 19.4}, "structure": {"cell": {"a": 4.704, "b": 8.752, "c": 4.705, "beta": 102.97}, "sites": [["Mn", "2a", 0, 0, 0], ["Pd", "4g", 0, 0.3377, 0], ["Pd", "4h", 0, 0.1607, 0.5], ["Sn", "2d", 0, 0.5, 0.5]], "relaxed_in": "r²SCAN", "starting_structure": "a calculated one from the Alexandria database"}, "ground_state": {"method": "r²SCAN", "program": "dft", "energy_above_hull_meV_per_atom": 50, "magnetic_order": "antiferromagnetic"}, "notes_on_the_results": {"notes": ["The plasma frequency is 5.12 eV along b, 4.81 along [10−1] and 4.01 along [101], with a root mean square of 4.67. On their own k-mesh, these sums have 0.33 states per eV and atom at the Fermi level.", "The resistivity times λ is 12.7 × 10⁻¹⁶ Ω m² along b, 14.1 at 2° from [10−1] and 19.4 at 2° from [101], with a harmonic mean of 14.9.", "The remaining notes are on the crystal's structure and ground state.", "In its magnetic order, a distortion strains the crystal by up to 0.5%, which is averaged out in the structure that is given."]}, "run_times": {"this_property": ["r²SCAN single point with band energies, 21 runs (12 atoms, 486 k-points, spin-polarised): from 55 s (bands at 212 k-points) to 1.8 min (bands at 397 k-points) on 16 vCPUs, summing to 25 min.", "BoltzTraP2, band interpolation and Boltzmann transport, 3 runs (12 atoms, 14 bands): from 9 s (212 irreducible k-points) to 19 s (1,568 irreducible k-points) on 4 vCPUs (AMD EPYC), summing to 38 s.", "BoltzTraP2, band interpolation and Boltzmann transport (12 atoms, 14 bands, 4,370 irreducible k-points): 40 s on 32 vCPUs (AMD EPYC).", "Together these used 7.1 vCPU-hours."]}}